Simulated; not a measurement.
{"formula": "Mg3Pt2Zn4", "space_group": "P-3m1", "property": "Bader charges", "method": {"name": "r²SCAN, with Bader's analysis of the density", "program": "our DFT code", "known_error": "In our tests on over 100 crystals, our DFT code's and VASP's mean charges of an element differed by 0.01 e in the median, and by about 0.3 e at most, in perchlorates, where our DFT code's match a calculation with all the electrons."}, "notes": ["Sites are numbered by element in the order of the structure's list, and are given only where an element's atoms differ by 0.05 e or more.", "A Bader charge is not an oxidation state: in a salt it's usually smaller, and in an alloy it also counts how the atoms share the space.", "Our own script averages the atoms' charges, and gives any maximum of the density on a bond between two like atoms of a non-metal or metalloid to those atoms.", "Electrons between the atoms, as in an electride, count as an atom's unless the density has a maximum there.", "The values leave out spin–orbit coupling."], "values": {"mean_charges_e": {"Mg": 1.59, "Pt": -1.99, "Zn": -0.2}, "charges_of_unlike_sites_e": {"Zn1": -0.36, "Zn2": -0.04}, "mean_basin_volumes_Å3": {"Mg": 5.6, "Pt": 27.5, "Zn": 16.2}}, "structure": {"cell": {"a": 4.407, "c": 8.121}, "sites": [["Mg", "1a", 0, 0, 0], ["Mg", "2d", "1/3", "2/3", 0.4244], ["Pt", "2d", "1/3", "2/3", 0.7714], ["Zn", "2c", 0, 0, 0.3301], ["Zn", "2d", "1/3", "2/3", 0.0998]], "relaxed_in": "r²SCAN", "starting_structure": "a calculated one from the Alexandria database"}, "ground_state": {"method": "r²SCAN", "program": "our DFT code", "energy_above_hull_meV_per_atom": 103, "magnetic_order": "none"}, "run_times": {"this_property": ["Our DFT code, r²SCAN single point with Bader charges (9 atoms, 726 k-points): 31 s on 4 vCPUs (Intel Xeon)."]}}